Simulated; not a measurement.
{"step": "Al(CH3)Cl2* → AlCl2* + CH3*", "face": "Ru(0001)", "about": "Part of a network of reactions for the thermal atomic layer deposition of Ru on itself. The slab was cut from the crystal at rev-vdW-DF2's lattice (a = 2.711, c = 4.276 Å), and is 6.4 Å thick, with its lowest 50% of atoms held. In rev-vdW-DF2's tests of this slab with Cl, CO and an adatom, a finer k-mesh than the energies' moved an energy of adsorption by up to 0.01 eV (0.5%), a wider cell (where the site was the same) by 0.01 eV (0.6%), and more held layers by 0.07 eV (3.3%), where the percentages are of those energies' mean size.", "method": "Plane-wave PAW DFT in our DFT code. rev-vdW-DF2 made the structures and vibrations, from starts that learned potentials proposed, and r²SCAN+rVV10, optB88-vdW and RPBE are single points on those structures. optB88-vdW is close kin to rev-vdW-DF2, so their agreement shows little, and RPBE has no dispersion, so it binds large fragments too weakly. A star marks what is adsorbed. Each fragment is alone in its cell on a clean face, where a film that grows is crowded and rough. Energies are electronic, with no zero-point energy unless they say so. The slab is Ru64, with its lowest 32 atoms held, in a cell of 1.02 nm² by 22.5 Å, with a dipole correction. Its k-mesh is 2×2 shifted for structures and 3×3 shifted for energies, which are extrapolated from a Gaussian smearing of 0.2 eV. Each energy had a search for lower electronic states. rev-vdW-DF2's also tested for a magnet, and the other methods have spin only where it found one. Wavenumbers are with the slab held still, so by the reduced mass the stretch of a bond to one of its atoms is too low, by up to about half where that atom is much the lighter. Reactants and products are each at their lowest found, and apart, from runs that aren't among those timed here. Free molecules and solids were relaxed in rev-vdW-DF2 too, in cells and meshes of their own, and each method has one cutoff for them and the slab. Atoms count as bonded within 1.22 times the sum of their covalent radii plus 0.1 Å, and hollows of different stacking aren't told apart.", "search": "The learned potential PET-MAD began 18 scans and 40 guesses with the bonds half made, and refined the lowest, which it also tried at 24 other places. Another learned potential climbed from 32 copies of the lowest tops. DFT tried 3 of the lowest paths, and a lower one may exist. Moves between sites and conformers are taken to be faster than the step. One calculator jumped between all these structures, which is the likely cause of any warning on its trajectory's energy.", "known_errors": ["Against 15 barriers of small molecules on Ru, Rh, Ir and NiAl, derived from measurements (three are those of functionals that match molecular beams, one of them RPBE), the mean absolute error was 0.41 eV (46% of the mean size) in rev-vdW-DF2, 0.50 (55%) in r²SCAN+rVV10, 0.35 (39%) in optB88-vdW and 0.16 (18%) in RPBE. On average rev-vdW-DF2 put the 7 from the gas 0.56 eV (77%) too low, the 5 splittings on the surface 0.29 eV (31%) too low and the 3 recombinations 0.28 eV (22%) too high. In rev-vdW-DF2, 29 differences between them of over 0.2 eV (0.87 on average) were 58% off, and 86% had the right sign. So rev-vdW-DF2 missed our pass mark (0.2 eV and 25%, with differences under 50% off and 85% right in sign). RPBE met it. Trends between faces are barely tested. No measured case had a halogen, a precursor or a large ligand, or was on Mo or a silicide.", "In all 26 whole reactions that were checked against tabulated enthalpies (of metal halides, carbonyls and RuO₄), all four methods put the way from the gaseous precursor to the film too far uphill, by a mean 1.6 to 1.9 eV a molecule (47% to 57% of the mean size). Their spread doesn't show this error, and how it's shared among the steps is unknown.", "A random 162 steps were searched again on PET-MAD alone, about three times as hard and from another seed. In rev-vdW-DF2 its top was over 0.1 eV lower (about 14% of a typical barrier) in 24, and that much higher in 11. Only 10 of the lower ones were converged saddles that lead to the products, and those were at most 0.5 eV lower.", "As a test of the program alone, VASP made r²SCAN+rVV10 single points on the same structures for 1099 steps of smaller fragments without spin. Its barriers differed from our DFT code's by a mean 0.004 eV (0.6% of their mean size), and by at most 0.03."], "outcome": "On the lowest proposed path DFT found no saddle, and its start relaxed straight to the products. The top is no stationary point: DFT relaxed it with its reacting coordinates held where PET-MAD's path was highest, and with springs on any other bond within the adsorbate that was about to part.", "top_above_the_reactants_eV": {"r²SCAN+rVV10": 0.17, "RPBE": 0.12}, "top_above_the_free_molecule_eV": {"r²SCAN+rVV10": -2.63, "optB88-vdW": -2.08, "RPBE": -0.88, "signs": "agree"}, "reaction_energy_eV": {"rev-vdW-DF2": 0.03, "r²SCAN+rVV10": 0.0, "optB88-vdW": 0.02, "RPBE": -0.13, "range": "0.16 eV, of values near zero (0.03 eV without RPBE)", "signs": "too near zero to tell"}, "rates": {"about": "By transition-state theory, at kT/h over the highest in free energy of the top and the two sides, with no tunnelling, diffusion or count of equivalent paths. Where two fragments meet, a constant is per site, and is to be multiplied by both coverages. The adsorbate's atoms vibrate harmonically on a rigid slab, with imaginary modes and those under 50 cm⁻¹ raised to that, which understates the entropy of what is loosely bound.", "°C": [200, 300, 400], "forward": {"rev-vdW-DF2_zero_point_change_to_the_top_eV": -0.05, "rev-vdW-DF2_prefactor_over_the_top_at_300_°C_per_s": "2.0e+11", "log10_rate_constant_per_s": {"rev-vdW-DF2": [9.5, 9.8, 10.0], "r²SCAN+rVV10": [10.1, 10.2, 10.4], "optB88-vdW": [9.5, 9.8, 9.9], "RPBE": [10.6, 10.7, 10.7], "range": [1.1, 0.9, 0.8], "range_without_RPBE": [0.6, 0.4, 0.5]}}, "backward": {"rev-vdW-DF2_zero_point_change_to_the_top_eV": -0.01, "rev-vdW-DF2_prefactor_over_the_top_at_300_°C_per_s": "8.6e+11", "log10_rate_constant_per_s": {"rev-vdW-DF2": [9.9, 10.3, 10.5], "r²SCAN+rVV10": [10.1, 10.4, 10.6], "optB88-vdW": [9.8, 10.2, 10.4], "RPBE": [9.4, 9.8, 10.1], "range": [0.7, 0.6, 0.5], "range_without_RPBE": [0.3, 0.2, 0.2]}}, "from_the_gas": {"about": "Of an ideal gas that is trapped at every collision, and then either leaves or takes this step, on 15 sites a nm².", "collisions_per_site_and_s_at_10_Pa": [7600.0, 6900.0, 6400.0], "log10_chance_per_collision": {"rev-vdW-DF2": [0.0, 0.0, 0.0], "r²SCAN+rVV10": [0.0, 0.0, 0.0], "optB88-vdW": [0.0, 0.0, 0.0], "RPBE": [0.0, 0.0, 0.0], "range": [0.0, 0.0, 0.0], "range_without_RPBE": [0.0, 0.0, 0.0]}}}, "in_rev-vdW-DF2": {"apart": {"Al(CH3)Cl2*": "Al to 3 Ru; Cl to 3 Ru (×2)", "AlCl2*": "Al to 3 Ru; Cl to 1 Ru", "CH3*": "C to 3 Ru"}, "along_the_path": {"top": {"eV_against_the_top_on_the_structures_mesh": 0.0, "parting_Al1–C2_Å": 3.19, "bonded": "Al to 3 Ru; C to 3 Ru; H to 1 Ru (×2); Cl to 1 Ru"}, "after": {"eV_against_the_top_on_the_structures_mesh": -0.07, "parting_Al1–C2_Å": 3.13, "bonded": "Al to 3 Ru; C to 3 Ru; H to 1 Ru; Cl to 1 Ru"}}, "at_the_top": {"bonds_to_the_slab_Å": {"Al1–Ru(s)": [2.45, 2.63, 2.9], "C2–Ru(s)": [2.2, 2.28, 2.33], "H3–Ru(s)": [1.97], "H5–Ru(s)": [1.91], "Cl6–Ru(s)": [2.52]}, "own_bonds_Å": {"C2–H3": 1.16, "C2–H4": 1.1, "C2–H5": 1.17, "Al1–Cl6": 2.27, "Al1–Cl7": 2.12}, "bader_charge_e": 0.18, "bader_charges_e": {"Al1": 1.97, "C2": -0.39, "H3": 0.0, "H4": 0.09, "H5": 0.0, "Cl6": -0.69, "Cl7": -0.8}, "work_function_eV": {"clean": 5.3, "with_it": 5.39}, "d_band_centre_of_the_bonded_atoms_when_clean_eV": -1.46, "largest_move_of_a_slab_atom_Å": 0.11, "wavenumbers_cm-1": "40 50 62 90 129 172 201 211 247 344 378 412 518 569 751 1114 1380 1451 2247 2351 2937", "structure_Å": "Al1 0.00 0.00 2.11; C2 -0.55 -3.12 1.71; H3 0.38 -3.77 1.93; H4 -0.61 -2.56 2.66; H5 -1.45 -3.85 1.88; Cl6 -2.05 0.86 2.55; Cl7 0.85 -0.60 3.97; Ru(s) -0.49 -1.62 0.10; Ru(s) -1.86 0.79 0.04; Ru(s) 0.90 0.80 -0.02; Ru(s) 0.87 -3.91 0.03; Ru(s) -1.86 -3.91 0.02"}}, "notes": ["No barrier was sought between the gas and its adsorbed state."], "doubts": ["Some of these results are doubtful; see the notes after them."], "notes_on_the_results": {"doubts": ["Al(CH3)Cl2* is 0.22 eV higher in rev-vdW-DF2 in the lowest pose found with no bond past the usual limit."]}, "run_times": ["a search for a fragment's poses with the learned potential PET-MAD (71 atoms): 798 s on 16 vCPUs (Intel Xeon).", "a search for a step's saddles with the learned potential PET-MAD (71 atoms): 827 s on 16 vCPUs (AMD EPYC).", "rev-vdW-DF2 search for a saddle and its ends in our DFT code, with the learned potential PET-MAD choosing the steps, 2 runs (71 atoms): 312 to 1,095 s each on 16 vCPUs (AMD EPYC, Intel Xeon).", "rev-vdW-DF2 relaxation of a slab in our DFT code (64 atoms): 29 s on 16 vCPUs (AMD EPYC).", "rev-vdW-DF2 single point on a slab in our DFT code, with a search for lower electronic states, 3 runs (64 to 71 atoms): 16 to 310 s each on 16 vCPUs (AMD EPYC).", "r²SCAN+rVV10 single point on a slab in our DFT code, with a search for lower electronic states, 2 runs (64 to 71 atoms): 130 to 137 s each on 16 vCPUs (AMD EPYC).", "optB88-vdW single point on a slab in our DFT code, with a search for lower electronic states, 2 runs (64 to 71 atoms): 32 to 44 s each on 16 vCPUs (AMD EPYC).", "RPBE single point on a slab in our DFT code, with a search for lower electronic states, 2 runs (64 to 71 atoms): 24 to 49 s each on 16 vCPUs (AMD EPYC).", "searches for saddles and their ends with a learned potential, and not DFT (71 atoms): 9 s on one shared H100.", "rev-vdW-DF2 force constants of an adsorbate by finite differences in our DFT code, 2 runs (71 atoms): 306 to 312 s each on 16 vCPUs (AMD EPYC)."]}